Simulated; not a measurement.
{"material": "TiZn₃ on 3C-SiC(110)", "family": "contacts to silicon carbide", "design": {"semiconductor": "3C-SiC", "face": "(110)", "contact": "TiZn3"}, "name": "TiZn₃ on 3C-SiC(110)", "semiconductor": "3C-SiC", "semiconductor_face": "(110)", "contact": "TiZn3", "contact_structure": "relaxed from COD 1527931", "contact_space_group": "Pm-3m", "spin": "none, so any magnetic order is left out", "terminating_element": null, "segregated_element": null, "method": "Periodic cells of alternating semiconductor and contact, each with two interfaces and its own orientation of the contact, which takes the strain. The learned potential PET-MAD chose each cell's endings and arrangement. Our DFT code then relaxed all but the semiconductor's middle in r²SCAN (PAW, 480 eV). A barrier joins r²SCAN's Fermi level to the bulk's HSE06 band edges through the electrostatic potential in that middle, with spin–orbit coupling in the valence edge. It and the interface energy are means of the cell's two interfaces. The interface energy is against the bulk semiconductor and the strained contact, whose strain energy is the learned potential's, at the chemical potentials given, which are in the middle of any range that is left free, and against the pure element for any added atoms. That with no reservoir has each cell at the potentials that favour it least, of those that the two crystals allow. A relaxation has settled once its forces are under 0.12 eV/Å and the next step promises under 0.03 eV, or once they are under 0.35 eV/Å and two steps have gained under 0.03 eV.", "check_against_measurements": {"summary": "This method failed its comparison with measurements on such contacts. Against 8 published barriers of cleanly laid or reacted contacts on bare 6H-SiC, it was 0.39 eV off (root mean square), and 0.18 eV too high on average. Seven more, on oxygen-covered 3C-SiC, were 0.71 eV too low. Over all 15, the difference between two contacts was 0.51 eV off, which is worse than the 0.41 eV of predicting none, and had the right sign in only 12 of 23 pairs that differ by 0.2 eV or more. Most compounds, and interface energies, are unchecked. The calculated gaps are 0.11 to 0.14 eV under the measured ones in Hara's thesis (Kyoto University). So these values are this method's, and aren't known to be a real contact's.", "properties": {}}, "notes": ["with one cell, the barrier is that of the arrangement found, and another search could give a different one", "every interface is clean and at 0 K; the search lets the outer 3 to 4 Å of each crystal mix, which for a reactive metal can take up most or all of the contact, as that may be only 11 Å thick", "the search is short and can miss the lowest arrangement, and the barriers have no image lowering or band bending", "the k-mesh is shifted to leave out the zone's centre, so states at a band's very edge aren't sampled; a negative barrier means that the Fermi level lies in the band, and its size is rough", "VASP supplied the band edges' small steps from the k-mesh to the true extrema, and the spin–orbit shift"], "electron_barrier_eV": 0.58, "hole_barrier_eV": 1.64, "hse06_band_gap_eV": 2.22, "interface_energy_J_per_m2": 2.06, "interface_energy_with_no_reservoir_J_per_m2": 2.31, "values_are": "means over the cells", "cells_without_a_result": 0, "barrier_standard_error_eV": 0.35, "barrier_standard_error_is": "from the difference between a cell's two interfaces", "chemical_potentials_against_the_elements_eV": {"Si": -0.36, "C": -0.36, "Ti": -0.45, "Zn": -0.15}, "cells": [{"contact_face": "(110)", "contact_strains_percent": [-2.8, -2.8], "area_angstrom2": 40.2, "formula": "C35Si36Ti11Zn27", "electron_barrier_eV": 0.58, "hole_barrier_eV": 1.64, "interface_energy_J_per_m2": 2.06, "rough_electron_barriers_at_the_semiconductors_upper_and_lower_faces_from_the_field_in_its_middle_eV": [0.24, 0.93], "k_mesh": [6, 4, 1], "largest_force_eV_per_angstrom": 0.111, "relaxation_settled": true, "thickest_mixed_layer_angstrom": 0.0, "contact_atoms": 38, "contact_atoms_over_3.6_angstrom_from_the_semiconductors": 26, "structure_from_the_learned_potential": {"lattice_angstrom": [[3.079, 4.354, 0.0], [-6.157, 4.354, 0.0], [-1.917, 0.256, 32.321]], "species": ["Zn", "Zn", "Zn", "Zn", "Zn", "Zn", "Ti", "Ti", "Zn", "C", "C", "Si", "Si", "Si", "C", "Si", "C", "C", "Si", "C", "Si", "Si", "C", "Si", "C", "Si", "C", "Si", "C", "Si", "C", "Si", "C", "Si", "C", "Si", "C", "Si", "C", "Si", "C", "Si", "C", "Si", "C", "Si", "C", "Si", "C", "Si", "C", "Si", "C", "Si", "C", "Si", "C", "Si", "C", "Si", "C", "Si", "C", "Si", "C", "Si", "C", "Si", "C", "C", "Si", "Si", "C", "Si", "C", "Si", "Si", "C", "C", "Si", "Ti", "Ti", "Ti", "Zn", "Zn", "Zn", "Zn", "Zn", "Zn", "Ti", "Zn", "Zn", "Ti", "Zn", "Zn", "Zn", "Zn", "Zn", "Zn", "Ti", "Ti", "Zn", "Zn", "Zn", "Zn", "Zn", "Zn", "Ti", "Ti"], "cartesian_positions_angstrom": [[0.807, 4.636, -12.144], [-3.963, 4.501, -12.068], [-2.386, 6.882, -12.029], [-0.801, 2.439, -11.956], [1.51, 2.158, -10.853], [-2.128, 4.972, -10.378], [-3.099, 2.446, -10.547], [-0.143, 0.157, -10.316], [0.206, 4.345, -9.844], [-3.04, 3.259, -8.602], [-3.107, 7.695, -8.497], [-1.599, 6.598, -8.48], [-1.483, 2.134, -8.451], [1.528, 2.216, -8.436], [-0.012, 3.207, -8.296], [-3.064, 4.335, -7.002], [-1.545, 5.457, -6.951], [-4.596, 5.413, -6.943], [-0.006, 0.01, -6.94], [1.524, 5.43, -6.896], [-0.011, 4.358, -6.88], [-1.546, 6.537, -5.397], [-3.077, 3.269, -5.42], [-4.61, 6.525, -5.393], [-3.08, 7.623, -5.394], [-1.54, 2.182, -5.379], [-0.001, 3.259, -5.36], [-3.079, 4.354, -3.848], [-1.539, 5.442, -3.848], [-6.157, 4.354, -3.848], [-4.618, 5.442, -3.848], [0.0, 4.354, -3.848], [-1.539, 1.088, -3.848], [-1.539, 6.531, -2.309], [-3.079, 3.265, -2.309], [-4.618, 6.531, -2.309], [-3.079, 7.619, -2.309], [-1.539, 2.177, -2.309], [0.0, 3.265, -2.309], [-3.079, 4.354, -0.77], [-1.539, 5.442, -0.77], [-6.157, 4.354, -0.77], [-4.618, 5.442, -0.77], [0.0, 4.354, -0.77], [-1.539, 1.088, -0.77], [-1.539, 6.531, 0.77], [-3.079, 3.265, 0.77], [-4.618, 6.531, 0.77], [-3.079, 7.619, 0.77], [-1.539, 2.177, 0.77], [0.0, 3.265, 0.77], [-3.079, 4.354, 2.309], [-1.539, 5.442, 2.309], [-6.157, 4.354, 2.309], [-4.618, 5.442, 2.309], [0.0, 4.354, 2.309], [-1.539, 1.088, 2.309], [-1.539, 6.531, 3.848], [-3.079, 3.265, 3.848], [-4.618, 6.531, 3.848], [-3.079, 7.619, 3.848], [-1.539, 2.177, 3.848], [0.0, 3.265, 3.848], [-3.063, 4.352, 5.384], [-1.522, 5.437, 5.403], [-6.176, 4.372, 5.361], [-4.625, 5.414, 5.35], [0.007, 4.338, 5.414], [-1.556, 1.106, 5.428], [-3.09, 7.601, 6.811], [-4.56, 6.478, 6.863], [-1.544, 6.572, 6.927], [-3.097, 3.315, 6.975], [-1.568, 2.164, 7.017], [-0.0, 3.206, 7.032], [-3.264, 4.669, 8.354], [-0.131, 4.456, 8.476], [-1.618, 5.584, 8.492], [1.556, 5.413, 8.545], [-3.392, 8.251, 8.53], [0.796, 1.773, 9.319], [-2.006, 6.962, 10.244], [1.252, 4.908, 10.564], [-0.812, 3.178, 10.645], [-3.484, 4.72, 10.771], [-4.245, 7.002, 11.865], [-5.768, 4.837, 11.9], [-2.82, 2.661, 11.994], [-1.219, 5.053, 12.086], [-0.419, 2.696, 13.277], [-2.016, 7.108, 13.362], [1.178, 4.841, 13.356], [-3.506, 4.894, 13.415], [1.869, 2.709, 14.744], [-1.174, 4.88, 14.729], [0.341, 0.54, 14.748], [-2.724, 2.692, 14.718], [-0.427, 2.705, 16.113], [-3.5, 4.88, 16.169], [1.114, 4.882, 16.156], [-1.962, 7.06, 16.117], [0.354, 0.507, 17.548], [-2.749, 2.713, 17.549], [1.904, 2.695, 17.553], [-1.215, 4.89, 17.517], [1.115, 4.896, 18.9], [-1.954, 7.029, 18.922], [-0.416, 2.703, 18.868], [-3.525, 4.872, 19.025]]}, "structure_relaxed_in_r2scan": {"lattice_angstrom": [[3.079, 4.354, 0.0], [-6.157, 4.354, 0.0], [-1.905, 0.288, 32.317]], "species": ["Zn", "Zn", "Zn", "Zn", "Zn", "Zn", "Ti", "Ti", "Zn", "C", "C", "Si", "Si", "Si", "C", "Si", "C", "C", "Si", "C", "Si", "Si", "C", "Si", "C", "Si", "C", "Si", "C", "Si", "C", "Si", "C", "Si", "C", "Si", "C", "Si", "C", "Si", "C", "Si", "C", "Si", "C", "Si", "C", "Si", "C", "Si", "C", "Si", "C", "Si", "C", "Si", "C", "Si", "C", "Si", "C", "Si", "C", "Si", "C", "Si", "C", "Si", "C", "C", "Si", "Si", "C", "Si", "C", "Si", "Si", "C", "C", "Si", "Ti", "Ti", "Ti", "Zn", "Zn", "Zn", "Zn", "Zn", "Zn", "Ti", "Zn", "Zn", "Ti", "Zn", "Zn", "Zn", "Zn", "Zn", "Zn", "Ti", "Ti", "Zn", "Zn", "Zn", "Zn", "Zn", "Zn", "Ti", "Ti"], "cartesian_positions_angstrom": [[0.827, 4.6, -12.166], [-3.988, 4.478, -12.073], [-2.408, 6.837, -12.018], [-0.795, 2.392, -11.986], [1.485, 2.108, -10.838], [-2.252, 4.939, -10.277], [-3.083, 2.39, -10.536], [-0.204, 0.126, -10.267], [0.091, 4.221, -9.958], [-3.028, 3.25, -8.604], [-3.092, 7.691, -8.473], [-1.589, 6.602, -8.471], [-1.453, 2.131, -8.471], [1.525, 2.238, -8.438], [-0.005, 3.231, -8.288], [-3.059, 4.332, -6.993], [-1.543, 5.462, -6.944], [-4.588, 5.419, -6.948], [0.001, 0.019, -6.932], [1.535, 5.439, -6.897], [-0.003, 4.376, -6.88], [-1.544, 6.54, -5.395], [-3.074, 3.269, -5.412], [-4.606, 6.53, -5.397], [-3.075, 7.627, -5.386], [-1.536, 2.184, -5.384], [0.002, 3.264, -5.359], [-3.079, 4.354, -3.848], [-1.539, 5.442, -3.848], [-6.157, 4.354, -3.848], [-4.618, 5.442, -3.848], [0.0, 4.354, -3.848], [-1.539, 1.088, -3.848], [-1.539, 6.531, -2.309], [-3.079, 3.265, -2.309], [-4.618, 6.531, -2.309], [-3.079, 7.619, -2.309], [-1.539, 2.177, -2.309], [0.0, 3.265, -2.309], [-3.079, 4.354, -0.77], [-1.539, 5.442, -0.77], [-6.157, 4.354, -0.77], [-4.618, 5.442, -0.77], [0.0, 4.354, -0.77], [-1.539, 1.088, -0.77], [-1.539, 6.531, 0.77], [-3.079, 3.265, 0.77], [-4.618, 6.531, 0.77], [-3.079, 7.619, 0.77], [-1.539, 2.177, 0.77], [0.0, 3.265, 0.77], [-3.079, 4.354, 2.309], [-1.539, 5.442, 2.309], [-6.157, 4.354, 2.309], [-4.618, 5.442, 2.309], [0.0, 4.354, 2.309], [-1.539, 1.088, 2.309], [-1.539, 6.531, 3.848], [-3.079, 3.265, 3.848], [-4.618, 6.531, 3.848], [-3.079, 7.619, 3.848], [-1.539, 2.177, 3.848], [0.0, 3.265, 3.848], [-3.068, 4.353, 5.386], [-1.526, 5.442, 5.394], [-6.174, 4.378, 5.362], [-4.626, 5.425, 5.358], [0.007, 4.349, 5.405], [-1.554, 1.114, 5.427], [-3.096, 7.611, 6.811], [-4.562, 6.49, 6.88], [-1.548, 6.578, 6.914], [-3.104, 3.323, 6.982], [-1.563, 2.18, 7.022], [-0.002, 3.239, 7.009], [-3.276, 4.683, 8.359], [-0.123, 4.466, 8.481], [-1.622, 5.577, 8.46], [1.573, 5.425, 8.562], [-3.353, 8.291, 8.527], [0.825, 1.737, 9.384], [-2.016, 6.886, 10.234], [1.241, 4.829, 10.572], [-0.908, 3.159, 10.596], [-3.499, 4.669, 10.769], [-4.234, 6.961, 11.906], [-5.766, 4.782, 11.913], [-2.844, 2.626, 11.991], [-1.223, 5.006, 12.091], [-0.426, 2.656, 13.228], [-1.995, 7.066, 13.359], [1.152, 4.82, 13.36], [-3.5, 4.867, 13.439], [1.866, 2.712, 14.726], [-1.159, 4.851, 14.726], [0.327, 0.523, 14.739], [-2.717, 2.658, 14.716], [-0.422, 2.698, 16.09], [-3.497, 4.862, 16.178], [1.121, 4.876, 16.18], [-1.956, 7.042, 16.095], [0.371, 0.487, 17.54], [-2.762, 2.706, 17.554], [1.926, 2.675, 17.539], [-1.224, 4.887, 17.525], [1.129, 4.875, 18.904], [-1.963, 7.026, 18.93], [-0.396, 2.687, 18.837], [-3.53, 4.873, 19.072]]}}], "notes_on_the_results": {"notes": ["the search could add or remove atoms at the chemical potentials given, as if from a reservoir, and the interface energy includes what that gained; had the two crystals been their only source, with pure elements left over, the same cells would give 2.31 J/m², or less if those elements reacted in turn"]}, "run_times": ["structure search with the learned potential PET-MAD (109 atoms): 771 s on 16 vCPUs (AMD EPYC).", "r²SCAN relaxation in our DFT code (109 atoms): 96 s on 16 vCPUs (Intel Xeon).", "r²SCAN single point in our DFT code (109 atoms): 587 s on 16 vCPUs (Intel Xeon)."]}